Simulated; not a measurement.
{"title": "On amorphous SiO₂ with 1.4 free OH per nm², B(CH₃)₃ converts the oxide: one Si atom leaves with CH₃ ligands, and the rest of the reagent stays", "sort": "conversion", "process": "A model of a step in thermal atomic layer etching. Materials and reagents are varied systematically, so this pair needn't be a known or workable etch.", "surface": "amorphous SiO₂ with 1.4 free OH per nm². The reacting atom is one of the top Si atoms, chosen for its low coordination. It starts with 4 O as neighbours.", "notation": "Each energy is that of its equation's right side less the left, so it's negative where energy is released. What isn't in square brackets is a gas.", "series": [{"series": "On oxides, B(CH₃)₃ converts the oxide: a metal atom leaves with CH₃ ligands, and the rest of the reagent stays", "what_changes": "the surface", "here": "amorphous SiO₂ with 1.4 free OH per nm²"}, {"series": "On amorphous SiO₂ with 1.4 free OH per nm², a reagent converts the oxide: one Si atom leaves with CH₃ ligands, and the rest of the reagent stays", "what_changes": "the reagent", "here": "B(CH₃)₃"}, {"series": "On amorphous SiO₂ with 1.4 free OH per nm², M(CH₃)₃ converts the oxide: one Si atom leaves with CH₃ ligands, and the rest of the reagent stays", "what_changes": "the central atom M", "here": "B"}], "method": {"slab": "The slab was cut from a glass that the learned potential PET-MAD-S 1.6 quenched from the melt, and that r²SCAN+rVV10 relaxed to zero stress. Its lower part is held, and the cut bonds there are capped with H or OH. That potential chose which silanols to condense, and annealed the top, and r²SCAN+rVV10 then chose among several forms. For this record DFT relaxed all but the 34 held atoms of the slab's 95 (Si₂₉H₈O₅₈), in a periodic cell of 12.05 by 12.04 Å at 91° (1.45 nm²) that is 30 Å high.", "dft": "Plane-wave PAW DFT in our DFT code, with a cutoff of 570 eV (around which the plane waves fade out), the Γ point alone, Gaussian smearing of 0.02 eV and a dipole correction. Each gas is one molecule in a box, at the same cutoff. Structures were converged on r²SCAN+rVV10's own forces, to 0.03 eV/Å unless a doubt says otherwise, by our optimiser, in which a learned potential only chooses the next point. Each energy is then a single point with a search for lower electronic states, magnetic ones included. The values in HSE06-D3(BJ), rev-vdW-DF2, RPBE and ωB97M-V are such single points on r²SCAN+rVV10's structures, and not those methods' own minima or saddles. RPBE has no dispersion term, so can put a state that dispersion binds, as it does a large adsorbed molecule, far too high.", "search": "Each changed surface was searched with the potential PET-MAD-S 1.6, learned from r²SCAN without spin, with D3(BJ) added, in 480 relaxations from random starts, short hot dynamics, ligands placed anew and hops of anions. Only forms in which every ligand is whole and bonded to some metal atom or the new centre, and no other metal atom has moved by over 1.6 Å, were counted. None was counted in which a bridge between two other Si has opened. Those counts include a deeper search, from new starts and with more moves of anions, for the surface with 2 B in place of its Si atom, and 2 CH₃ adsorbed. Molecules' shapes and spins were searched with the learned potential OrbMol-v2. DFT relaxed the lowest one or few of each, and its own lowest is given. A lower form may exist."}, "known_errors": ["This sort of step hasn't been checked against measurements on surfaces.", "A search with twice the effort and another seed led DFT to a form of one of the changed surfaces over 0.1 eV lower in 11 of 46 repeated cases (by up to 1.33 eV). Those repeats were made without any deeper search. On halides, slabs with 1.5 to 2.1 times the atoms changed 12 cases' energies by 0.076 eV on average (2.1% of their mean size), and by at most 0.22. VASP, on the same structures and where it found the same total moments, changed 26 cases' energies by 0.035 eV on average (1.3% of their mean size), and by at most 0.18. A finer k-mesh changed 24 cases' energies by 0.007 eV on average (0.2% of their mean size), and by at most 0.08.", "With two or more ligands on the atom, one search alone can miss a far lower form. ", "Molecules and crystals passed our check of the changes between like cases, against measured or tabulated enthalpies, which include the vibrations that these energies lack. r²SCAN+rVV10's mean errors, with their shares of the enthalpies' mean size, were 0.17 eV (5%) for 19 sublimations of halides, 0.10 eV (9%) for 13 gaseous dimers and adducts, 0.31 eV (33%) for 9 gas reactions that each exchange two to four F for Cl (half of it from InF₃ alone) and 0.33 eV (35%) for 4 reactions that form gaseous acetylacetonates. In the first two groups its values mostly lie above the enthalpies. On r²SCAN+rVV10's structures the four shares were 4, 8, 50 and 52% in HSE06-D3(BJ); 11, 10, 39 and 46% in rev-vdW-DF2; 43, 42, 41 and 53% in RPBE; 4, 5, 35 and 24% in ωB97M-V.", "Energies are electronic ones, extrapolated to no smearing, with no zero-point, thermal or entropy terms and no spin–orbit coupling. They hold for this slab and coverage, and the slab's size wasn't varied for this case.", "These are differences between minima. No barrier was calculated, nor any decomposition of the ligands, and each gas is the one written molecule, though some would condense or form larger ones.", "A conversion counts from the free reagent and the bare surface, so it includes the binding of all that stays. The merely adsorbed reagent may lie far lower, so a negative value doesn't show that the oxide is etched."], "doubts": ["This is one patch of 1.5 nm² of one glass, whose sites differ from each other and from other patches'. It has strained small rings, and hollows about 5 Å deep. Its two silanols are a vicinal pair, with no hydrogen bond. One top Si is strongly flattened, and may be unusually reactive.", "The reacting Si is in a strained three-membered ring, so it's probably more reactive than most of a silica surface."], "values": [{"quantity": "energy of the conversion", "definition": "[the starting surface] + 2 B(CH₃)₃ → [the surface with 2 B in place of its Si atom, and 2 CH₃ adsorbed] + Si(CH₃)₄", "eV": {"r²SCAN+rVV10": -2.38, "HSE06-D3(BJ)": -2.5, "rev-vdW-DF2": -2.31, "RPBE": -1.74, "ωB97M-V": -2.36}, "agreement": "The 4 methods with dispersion agree on the sign, and span 0.19 eV, or 8% of r²SCAN+rVV10's value. RPBE, without dispersion, has the same sign as r²SCAN+rVV10."}], "notes": ["In the search for the surface with 2 B in place of its Si atom, and 2 CH₃ adsorbed, the learned potential met a form 0.47 eV below its own lowest, in which a ligand broke up or bonded to another atom than a metal's, and which DFT didn't calculate. That form was passed over, so the state may be metastable.", "In the converted surface, 1 of the surface's own O has changed site. That state's energy includes this, on which the methods can differ much."], "states": {"about": "All of these are r²SCAN+rVV10's, unless a key names another method. An atom's number is its place in the cell, and a bonded neighbour is any atom within about 1.3 times the sum of the covalent radii. A slab's gap and edges are those of the whole thin slab at its k-points, surface states and underside included, so they aren't the material's own. Where a molecule has no bound empty level, its LUMO is a state of its box. The dipole is the whole cell's, and is positive where its positive end is on top. Numbers differ from state to state. Positions are those of the reacting atom, its ligands and their bonded neighbours, or of the atoms around a vacancy, with the vacuum along +z.", "each": [{"state": "the starting surface", "formula": "Si₂₉H₈O₅₈", "bonded_neighbours_Å": {"Si79": "O94 1.62, O70 1.62, O68 1.65, O80 1.67"}, "bonds_that_tie_it_to_the_surface_Å": {"Si79": [1.62, 1.65, 1.67]}, "bader_charges_e": {"Si79": 3.34}, "gap_eV": {"r²SCAN+rVV10": 5.78, "HSE06-D3(BJ)": 6.88}, "band_edges_from_the_vacuum_eV": {"r²SCAN+rVV10": {"highest_filled": -7.85, "lowest_empty": -2.07}, "HSE06-D3(BJ)": {"highest_filled": -8.77, "lowest_empty": -1.89}}, "dipole_e_Å": -0.31, "positions_Å": "O68 11.74 6.12 13.35; O70 9.80 6.16 15.10; Si79 11.40 6.35 14.95; O80 12.15 7.78 15.38; O94 12.05 5.18 15.87"}, {"state": "B(CH₃)₃", "formula": "BC₃H₉", "bonded_neighbours_Å": {"B1": "C10 1.57, C2 1.57, C6 1.57"}, "bader_charges_e": {"B1": 2.08, "C10": -0.67}}, {"state": "the surface with 2 B in place of its Si atom, and 2 CH₃ adsorbed", "formula": "B₂Si₂₈C₂H₁₄O₅₈", "other_starts_relaxed_by_dft_lie_higher_by_eV": [0.01, 0.07, 0.18], "bonded_neighbours_Å": {"B95": "O93 1.37, O79 1.37, C97 1.56", "B96": "O93 1.37, O70 1.37, C101 1.57"}, "bonds_that_tie_it_to_the_surface_Å": {"B95": [1.37, 1.37], "B96": [1.37, 1.37]}, "ligands'_bonds_to_metal_atoms_Å": ["CH₃: C97–B95 1.56", "CH₃: C101–B96 1.57"], "bader_charges_e": {"B95": 2.31, "B96": 2.3, "C97": -0.69, "C101": -0.71, "sum over the ligands": -1.34}, "gap_eV": {"r²SCAN+rVV10": 5.7, "HSE06-D3(BJ)": 6.84}, "band_edges_from_the_vacuum_eV": {"r²SCAN+rVV10": {"highest_filled": -7.68, "lowest_empty": -1.98}, "HSE06-D3(BJ)": {"highest_filled": -8.6, "lowest_empty": -1.76}}, "dipole_e_Å": -0.54, "positions_Å": "O70 8.71 6.10 15.55; O79 12.66 8.47 16.15; O93 10.60 7.37 15.94; B95 11.50 8.03 16.73; B96 9.24 7.32 15.87; C97 11.29 8.26 18.26; H98 12.11 7.83 18.83; H99 11.30 9.33 18.49; H100 10.35 7.85 18.65; C101 8.36 8.61 16.04; H102 7.39 8.40 16.49; H103 8.86 9.38 16.63; H104 8.17 9.07 15.06"}, {"state": "Si(CH₃)₄", "formula": "SiC₄H₁₂", "bonded_neighbours_Å": {"Si1": "C6 1.87, C10 1.87, C14 1.87, C2 1.87"}, "bader_charges_e": {"Si1": 2.94, "C2": -0.72, "C6": -0.72, "C10": -0.72, "C14": -0.72}, "homo_lumo_gap_eV": {"r²SCAN+rVV10": 7.11, "HSE06-D3(BJ)": 7.4}, "positions_Å": "Si1 8.37 8.55 8.74; C2 8.54 8.53 6.88; H3 8.97 9.46 6.51; H4 9.18 7.71 6.54; H5 7.56 8.41 6.40; C6 7.63 6.93 9.32; H7 6.64 6.77 8.89; H8 8.25 6.08 9.03; H9 7.52 6.90 10.41; C10 7.26 9.96 9.26; H11 7.67 10.92 8.94; H12 6.26 9.86 8.82; H13 7.14 10.00 10.35; C14 10.06 8.77 9.52; H15 10.74 7.96 9.23; H16 10.52 9.70 9.20; H17 10.01 8.78 10.61"}]}, "run_times": ["r²SCAN+rVV10 relaxation in our DFT code, with the learned potential PET-MAD choosing the steps, 5 runs (95 to 104 atoms): 62 to 130 s each on 16 vCPUs (AMD EPYC, Intel Xeon).", "r²SCAN+rVV10 single point in our DFT code, with a search for lower electronic states, 5 runs (95 to 104 atoms): 50 to 138 s each on 16 vCPUs (AMD EPYC, Intel Xeon).", "search for low forms with the learned potential PET-MAD and D3(BJ), 5 runs (95 to 104 atoms): 2,089 to 6,068 s each on 16 vCPUs (AMD EPYC).", "rev-vdW-DF2 single point in our DFT code, with a search for lower electronic states, 2 runs (95 to 104 atoms): 82 to 95 s each on 16 vCPUs (AMD EPYC, Intel Xeon).", "RPBE single point in our DFT code, with a search for lower electronic states, 2 runs (95 to 104 atoms): 34 to 106 s each on 16 vCPUs (AMD EPYC, Intel Xeon).", "HSE06-D3(BJ) single point in our DFT code, with a search for lower electronic states (95 atoms): 17 s on one H200.", "ωB97M-V single point in our DFT code, with a search for lower electronic states (95 atoms): 24 s on one H200.", "search for a molecule's low forms with the learned potential OrbMol-v2, 2 runs (13 to 17 atoms): 21 to 34 s each on 8 vCPUs (AMD EPYC).", "r²SCAN+rVV10 relaxation of a molecule in our DFT code, with the learned potential OrbMol-v2 choosing the steps, 2 runs (13 to 17 atoms): 19 to 21 s each on 16 vCPUs (AMD EPYC).", "r²SCAN+rVV10 single point of a molecule in our DFT code, with a search for lower electronic states, 2 runs (13 to 17 atoms): 42 to 65 s each on 8 vCPUs (AMD EPYC).", "rev-vdW-DF2 single point of a molecule in our DFT code, with a search for lower electronic states, 2 runs (13 to 17 atoms): 24 to 41 s each on 8 vCPUs (AMD EPYC).", "RPBE single point of a molecule in our DFT code, with a search for lower electronic states, 2 runs (13 to 17 atoms): 14 to 24 s each on 8 vCPUs (AMD EPYC).", "HSE06-D3(BJ) single point of a molecule in our DFT code, with a search for lower electronic states (13 atoms): 39 s on 8 vCPUs (AMD EPYC).", "a run of our DFT code that needed more memory (13 atoms): 47 s on 8 vCPUs (AMD EPYC).", "ωB97M-V single point of a molecule in our DFT code, with a search for lower electronic states, 2 runs (13 to 17 atoms): 16 to 18 s each on one H200.", "HSE06-D3(BJ) single point in our DFT code, with a search for lower electronic states (104 atoms): 14 s on one H100.", "ωB97M-V single point in our DFT code, with a search for lower electronic states (104 atoms): 40 s on one H100.", "HSE06-D3(BJ) single point of a molecule in our DFT code, with a search for lower electronic states (17 atoms): 10 s on one H200."]}